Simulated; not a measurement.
{"material": "amorphous LaAlO₃", "defect": "Al vacancy", "method": "These results are calculated by density functional theory, in the hybrid HSE06 unless a key names another functional. The film is modelled by 6 periodic cells, with no surface, which were chosen from 8 for a low energy and a wide gap. First the learned potential PET-MAD-S 1.6 quenched them from the melt at about 60 K/ps, with springs to keep hot anions from pairing. r²SCAN then aged each by keeping whichever of over 100 local disturbances lowered it, and r²SCAN+rVV10 relaxed it to zero stress. Plain r²SCAN then relaxed its atoms once more. Each site is a random Al atom of a cell. The film only relaxes about the defect, and isn't melted or annealed with it. The search can move the defect by a bond or more, and to another place at each charge. Our plane-wave PAW DFT code relaxed each charge at fixed volume and spin, first in r²SCAN (500 eV) from distorted starts and from the neighbouring charges' structures, and then in HSE06 (450 eV) from the best of those, at the k-point (¼, ¼, ¼), with Γ too for the band edges. Spin–orbit coupling and zero-point motion are left out. Charged cells have Kumagai and Oba's correction, and vertical levels that of Gake et al., both in our own code, with the film's dielectric constants from perturbation theory in r²SCAN, at Γ in one to three of its cells.", "known_error": "In our tests, mostly on vacancies, H and main-group guests in oxides and nitrides, a site's thermodynamic level in HSE06 moved by 0.05 eV in VASP at the same structures (root mean square), by 0.2 in a cell four times as large, and by 0.2 with 60% more starts, which moved a mean of six sites by 0.1. Most hardly moved, and a few by 1 eV or more. Those starts moved HSE06's vertical levels by 0.4 eV, and formation energies in both HSE06 and r²SCAN by 0.2, apart from two sites in Si₃N₄. Where we compared them, HSE06's gaps of such cells lay from about 1.5 eV under measured ones (SiO₂ and AlN) to about 1 over (Nb₂O₅), so whether a level near an edge is in a real film's gap isn't settled.", "check_against_measurements": "In HSE06, eleven vertical levels in amorphous oxides were 0.9 eV from measured absorption, photoemission and detrapping energies (root mean square), which misses our bar of 0.6, though an absorption also has the attraction that these leave out. The error in a change was 1.2 eV, against 2.1 for predicting none. HSE06's thermodynamic levels in two silicate glasses failed against redox potentials in melts: under 80% of pairs were in order, and changes were worse than predicting none. A melt compensates each charge and these cells don't, and the errors follow the defect's charge, by about 1 eV for each unit.", "definitions": "A level is the Fermi level at which two relaxed charges are equal in energy, whatever barrier lies between them. A vertical level keeps the atoms of its first charge, and has no attraction between electron and hole. Each method's edges are its own highest filled and lowest empty levels of the same cell with nothing added. They can be tail states, and they and the film's own traps can lie on the miscoordinated atoms that a fast quench leaves. U is the level at which a charge gains an electron less that at which it loses one. It is given only at sites where every carrier is on or beside the defect, so its mean needn't be the difference of the mean levels. A carrier counts as spread if under about half of it lies in a sphere of 15 atoms' volume. So small a cell can't hold a shallow, hydrogen-like state. A state with no unpaired electron is spin-restricted. Each method has its own state of each charge, which is the lowest that it found, except that one with a spread carrier has to be 0.7 eV lower to count, and one with a carrier trapped elsewhere 0.5 eV. Charges that weren't tried can be lower, as the film itself can trap further carriers. A bond is any contact within 0.45 Å of the covalent radii's sum that no third atom bridges at over 80°. Formation energies have the Fermi level at the method's own valence edge, and exchange atoms with fcc Al. They leave out what the glass itself gained, where undoing the defect shows a gain. An atom's spin or share is that in its Voronoi cell.", "charges_tried": ["−1", "−2", "−3"], "site": "5 of 6", "place_angstrom": [11.64, 0.06, 6.78], "bonds_of_the_Al_that_was_there_in_r2scan": "O at 1.75, O at 1.77, O at 1.78, O at 1.80 Å", "the_host_cells_atoms_by_number_of_bonds_in_r2scan": {"Al": {"4": 17, "5": 4}, "La": {"5": 2, "6": 3, "7": 13, "8": 3}, "O": {"3": 23, "4": 38, "5": 2}}, "structure_before_relaxing_made_from_the_r2scan_host": {"lattice_angstrom": [[12.096, -0.073, 0.108], [-0.079, 11.02, -0.047], [0.104, -0.046, 11.244]], "positions_angstrom": {"Al1": [0.77, 8.32, 5.55], "Al2": [2.89, 8.77, 4.11], "Al3": [4.6, 5.72, 1.09], "Al4": [5.71, 1.34, 2.55], "Al5": [9.34, 0.6, 2.74], "Al6": [5.94, 9.63, 8.11], "Al7": [9.26, 5.46, 4.61], "Al8": [7.1, 4.08, 8.03], "Al9": [11.42, 5.72, 6.35], "Al10": [1.93, 6.3, 7.54], "Al11": [6.08, 7.78, 10.46], "Al12": [5.08, 6.49, 6.6], "Al13": [11.59, 6.5, 3.32], "Al14": [3.02, 8.82, 7.15], "Al15": [7.51, 5.33, 10.33], "Al16": [8.92, 10.6, 7.87], "Al17": [7.37, 9.77, 1.69], "Al18": [12.08, 1.27, 9.54], "Al19": [9.85, -0.16, 10.96], "Al20": [2.77, 9.16, 10.23], "La21": [2.31, 1.0, 4.18], "La22": [10.64, 4.57, 9.66], "La23": [2.7, 2.01, 0.45], "La24": [9.86, 9.1, 4.39], "La25": [9.48, 7.28, 0.85], "La26": [8.74, 2.22, 5.39], "La27": [1.43, 6.04, 11.43], "La28": [11.6, 3.18, 2.11], "La29": [7.63, 3.83, 2.19], "La30": [2.76, 5.39, 3.71], "La31": [8.23, 7.25, 7.61], "La32": [3.66, 0.78, 8.26], "La33": [4.22, 4.38, 9.4], "La34": [6.47, 6.92, 3.92], "La35": [6.75, 1.45, 10.27], "La36": [4.19, 9.48, 1.5], "La37": [0.3, 10.07, 1.31], "La38": [5.9, 10.49, 5.09], "La39": [1.32, 3.11, 7.17], "La40": [5.02, 3.24, 5.57], "La41": [11.62, 8.39, 9.1], "O42": [11.49, 2.68, 8.63], "O43": [7.3, 10.29, 7.16], "O44": [4.6, 9.65, 7.0], "O45": [2.32, 9.49, 5.63], "O46": [11.35, 8.01, 2.48], "O47": [9.45, 2.34, 2.91], "O48": [8.75, 7.04, 5.16], "O49": [3.62, 3.14, 7.52], "O50": [7.16, 2.69, 7.01], "O51": [4.24, 8.27, 10.6], "O52": [6.11, 10.66, 2.53], "O53": [11.71, 9.58, 5.78], "O54": [2.76, 3.28, 4.66], "O55": [4.47, 2.16, 10.04], "O56": [4.62, 8.75, 3.91], "O57": [11.27, 0.91, 11.1], "O58": [-0.23, -0.1, 8.42], "O59": [3.54, 6.91, 1.84], "O60": [8.41, 5.06, 8.61], "O61": [12.29, 3.92, 11.41], "O62": [4.32, 0.97, 5.65], "O63": [11.53, 6.98, 5.07], "O64": [2.51, 9.65, 8.6], "O65": [7.77, 4.57, 4.43], "O66": [1.98, 5.44, 9.04], "O67": [6.65, 3.78, 9.73], "O68": [1.1, 1.65, 2.17], "O69": [12.77, 1.2, 6.09], "O70": [11.29, 6.51, 10.73], "O71": [5.56, -0.17, 9.3], "O72": [1.31, 8.35, 10.8], "O73": [10.83, -0.25, 2.89], "O74": [5.66, 6.04, -0.34], "O75": [2.19, 9.79, 2.88], "O76": [5.73, 5.24, 2.34], "O77": [1.04, 5.3, 6.37], "O78": [2.63, 10.62, 0.06], "O79": [8.4, 11.07, 4.15], "O80": [8.85, 0.26, 9.56], "O81": [6.43, 9.0, 0.47], "O82": [10.46, 9.27, 11.1], "O83": [8.1, 8.48, 2.64], "O84": [10.34, 4.51, 5.63], "O85": [10.87, 6.28, 7.9], "O86": [10.03, 5.63, 3.01], "O87": [1.72, 1.71, 9.43], "O88": [9.61, 9.0, 7.96], "O89": [6.29, 7.61, 6.07], "O90": [1.84, 7.41, 4.37], "O91": [8.64, 4.79, 0.24], "O92": [3.54, 7.05, 7.26], "O93": [5.81, 5.16, 7.52], "O94": [4.0, 1.18, 2.36], "O95": [3.38, 4.54, 0.5], "O96": [6.25, 8.08, 8.74], "O97": [9.91, 0.51, 6.69], "O98": [7.94, 7.06, 10.34], "O99": [1.18, 7.84, 7.22], "O100": [4.66, 5.67, 5.09], "O101": [8.62, 0.02, 1.17], "O102": [6.44, 2.14, 1.2], "O103": [12.73, 5.33, 2.68], "O104": [6.43, 2.05, 4.0]}}, "gap_in_hse06_ev": 5.19, "gap_in_r2scan_ev": 4.09, "levels": [{"charges": "−1/−2", "above_valence_edge_in_hse06_ev": 2.45, "below_conduction_edge_in_hse06_ev": 2.74, "above_valence_edge_in_r2scan_ev": 1.53}, {"charges": "−2/−3", "above_valence_edge_in_hse06_ev": 1.66, "below_conduction_edge_in_hse06_ev": 3.54, "above_valence_edge_in_r2scan_ev": 0.88}, {"charges": "−1/−3", "above_valence_edge_in_hse06_ev": 2.06, "below_conduction_edge_in_hse06_ev": 3.14, "above_valence_edge_in_r2scan_ev": 1.2}], "vertical_levels": [{"from_charge": "−2", "to_charge": "−3", "above_valence_edge_in_hse06_ev": 3.37, "below_conduction_edge_in_hse06_ev": 1.82}, {"from_charge": "−3", "to_charge": "−2", "above_valence_edge_in_hse06_ev": 0.4, "below_conduction_edge_in_hse06_ev": 4.79}], "u_by_charge_in_hse06_ev": {"−2": -0.8}, "states_in_hse06": [{"charge": "−1", "unpaired_electrons": 0, "carriers": "on or beside the defect", "lowest_of_the_charges_tried_at_fermi_levels": "below 2.06 eV", "formation_energy_in_r2scan_ev": 10.73, "correction_included_in_hse06_ev": 0.24, "new_bonds_between_anions": ["O54–O69 at 1.46 Å"], "unpaired_electrons_tried_in_either_method": [0, 2], "starts": {"HSE06": 2, "r²SCAN": 34}, "largest_force_ev_per_angstrom": 0.025, "relaxed_positions_of_atoms_that_moved_over_0.15_angstrom": {"Al1": [0.87, 8.08, 5.32], "Al2": [3.12, 8.5, 4.05], "Al3": [4.8, 5.89, 1.03], "Al6": [6.06, 9.89, 8.22], "Al8": [6.68, 4.13, 7.87], "Al10": [1.71, 6.34, 7.59], "Al11": [5.94, 7.97, 10.44], "Al12": [4.85, 6.29, 6.41], "Al13": [11.5, 6.35, 3.17], "Al14": [3.23, 8.77, 7.13], "Al15": [7.31, 5.3, 10.17], "Al16": [8.94, 10.98, 7.82], "Al18": [12.19, 2.08, 10.33], "Al19": [9.82, 0.05, 11.06], "La21": [2.13, 0.53, 4.38], "La22": [10.15, 4.87, 9.52], "La23": [2.9, 1.97, 0.79], "La25": [9.57, 7.6, 0.73], "La26": [8.62, 2.34, 5.45], "La27": [1.26, 6.05, 11.38], "La28": [11.8, 2.78, 2.34], "La29": [7.76, 3.83, 2.11], "La30": [2.8, 5.31, 3.28], "La31": [8.39, 7.48, 7.58], "La32": [3.38, 0.81, 8.28], "La33": [3.85, 4.33, 9.36], "La35": [6.71, 1.72, 10.28], "La39": [0.68, 2.79, 7.08], "La40": [4.72, 3.09, 5.61], "La41": [12.15, 10.01, 7.72], "O42": [11.55, 3.16, 9.11], "O43": [7.33, 10.52, 7.16], "O44": [4.73, 9.63, 7.12], "O45": [2.54, 9.21, 5.58], "O49": [3.03, 3.04, 7.52], "O50": [6.81, 2.72, 6.91], "O51": [4.24, 8.42, 10.53], "O53": [12.04, 9.49, 5.34], "O54": [2.43, 3.04, 4.21], "O55": [4.11, 2.21, 10.05], "O56": [4.84, 8.74, 4.0], "O57": [10.99, 1.32, 11.41], "O58": [1.03, 1.06, 9.23], "O59": [3.89, 7.09, 1.96], "O60": [7.94, 5.19, 8.34], "O61": [13.08, 3.08, 11.53], "O62": [4.21, 0.9, 5.76], "O63": [11.59, 6.8, 4.93], "O64": [2.42, 9.49, 8.53], "O66": [1.93, 5.72, 9.19], "O67": [6.23, 3.87, 9.55], "O68": [1.15, 1.16, 2.18], "O69": [13.1, 2.76, 4.58], "O70": [11.15, 5.96, 11.21], "O71": [5.56, 0.09, 9.33], "O72": [1.41, 8.3, 11.03], "O74": [5.67, 6.24, -0.52], "O75": [2.33, 9.55, 2.9], "O76": [6.11, 5.43, 2.09], "O77": [0.83, 5.17, 6.63], "O82": [10.55, 9.54, 11.14], "O85": [10.48, 6.31, 7.72], "O87": [1.37, 0.69, 6.6], "O88": [9.85, 9.48, 7.53], "O89": [6.26, 7.25, 6.2], "O90": [2.01, 7.17, 4.27], "O91": [8.21, 4.19, -0.15], "O92": [3.4, 6.98, 7.17], "O93": [5.19, 4.88, 7.37], "O94": [4.0, 1.0, 2.62], "O95": [3.49, 4.71, 0.74], "O96": [6.62, 8.43, 8.93], "O97": [9.84, 1.24, 7.0], "O98": [8.39, 6.73, 10.28], "O99": [0.89, 7.8, 7.08], "O100": [4.52, 5.53, 4.85], "O102": [6.2, 2.21, 1.25], "O103": [12.68, 5.2, 2.56], "O104": [6.32, 2.02, 4.11]}}, {"charge": "−2", "unpaired_electrons": 1, "carriers": "on or beside the defect", "formation_energy_in_r2scan_ev": 12.27, "correction_included_in_hse06_ev": 0.65, "atoms_with_most_spin": [{"atom": "O69", "spin": 0.82, "from_where_the_vacancy_was_made_angstrom": 3.3, "bonds": "La at 2.48, La at 2.52, La at 2.56 Å"}, {"atom": "O54", "spin": 0.19, "from_where_the_vacancy_was_made_angstrom": 5.1, "bonds": "La at 2.29, La at 2.36, La at 2.52 Å"}], "other_minima": [{"uncorrected_energy_over_this_in_hse06_ev": 0.08, "unpaired_electrons": 1}], "unpaired_electrons_tried_in_either_method": [1], "starts": {"HSE06": 3, "r²SCAN": 17}, "largest_force_ev_per_angstrom": 0.022, "relaxed_positions_of_atoms_that_moved_over_0.15_angstrom": {"Al1": [0.85, 8.08, 5.35], "Al2": [3.07, 8.53, 4.08], "Al3": [4.78, 5.88, 1.02], "Al6": [6.05, 9.87, 8.23], "Al8": [6.71, 4.14, 7.87], "Al10": [1.71, 6.33, 7.61], "Al11": [5.92, 7.98, 10.45], "Al12": [4.88, 6.33, 6.44], "Al13": [11.51, 6.34, 3.2], "Al14": [3.2, 8.76, 7.15], "Al15": [7.32, 5.3, 10.19], "Al16": [8.94, 10.96, 7.85], "Al18": [12.19, 2.09, 10.32], "Al19": [9.82, 0.06, 11.07], "La21": [2.17, 0.69, 4.35], "La22": [10.16, 4.87, 9.55], "La23": [2.93, 2.01, 0.8], "La25": [9.62, 7.61, 0.74], "La26": [8.68, 2.34, 5.47], "La28": [11.76, 2.77, 2.32], "La30": [2.81, 5.25, 3.33], "La31": [8.4, 7.49, 7.6], "La32": [3.39, 0.82, 8.24], "La33": [3.85, 4.33, 9.33], "La35": [6.7, 1.72, 10.27], "La39": [0.67, 2.78, 7.05], "La40": [4.74, 3.14, 5.56], "La41": [12.16, 10.04, 7.73], "O42": [11.52, 3.15, 9.09], "O43": [7.34, 10.49, 7.17], "O44": [4.72, 9.62, 7.14], "O45": [2.51, 9.22, 5.61], "O49": [3.02, 3.06, 7.52], "O50": [6.91, 2.72, 6.94], "O51": [4.23, 8.43, 10.51], "O53": [11.99, 9.47, 5.39], "O54": [2.84, 3.11, 4.15], "O55": [4.11, 2.21, 10.04], "O56": [4.8, 8.75, 4.0], "O57": [10.98, 1.36, 11.4], "O58": [0.99, 1.04, 9.21], "O59": [3.87, 7.09, 1.92], "O60": [7.95, 5.22, 8.37], "O61": [13.1, 3.09, 11.49], "O63": [11.58, 6.79, 4.96], "O64": [2.41, 9.5, 8.55], "O66": [1.92, 5.72, 9.21], "O67": [6.24, 3.88, 9.55], "O68": [1.17, 1.19, 2.14], "O69": [12.52, 2.47, 4.66], "O70": [11.18, 5.95, 11.24], "O71": [5.57, 0.09, 9.32], "O72": [1.42, 8.3, 11.05], "O74": [5.68, 6.25, -0.51], "O75": [2.3, 9.59, 2.92], "O76": [6.06, 5.42, 2.1], "O77": [0.82, 5.16, 6.65], "O79": [8.45, 11.07, 4.3], "O82": [10.57, 9.56, 11.15], "O85": [10.49, 6.32, 7.76], "O87": [1.44, 0.68, 6.61], "O88": [9.85, 9.47, 7.61], "O89": [6.27, 7.31, 6.23], "O90": [1.98, 7.18, 4.29], "O91": [8.2, 4.18, -0.12], "O92": [3.4, 6.98, 7.2], "O93": [5.23, 4.89, 7.36], "O94": [4.02, 0.91, 2.56], "O95": [3.49, 4.7, 0.69], "O96": [6.62, 8.41, 8.94], "O97": [9.87, 1.19, 7.02], "O98": [8.42, 6.73, 10.32], "O99": [0.9, 7.8, 7.11], "O100": [4.56, 5.62, 4.87], "O102": [6.17, 2.19, 1.23], "O103": [12.67, 5.17, 2.59]}}, {"charge": "−3", "unpaired_electrons": 0, "lowest_of_the_charges_tried_at_fermi_levels": "above 2.06 eV", "formation_energy_in_r2scan_ev": 13.14, "correction_included_in_hse06_ev": 1.25, "unpaired_electrons_tried_in_either_method": [0], "starts": {"HSE06": 2, "r²SCAN": 13}, "largest_force_ev_per_angstrom": 0.021, "relaxed_positions_of_atoms_that_moved_over_0.15_angstrom": {"Al1": [0.84, 8.08, 5.37], "Al2": [3.04, 8.6, 4.13], "Al3": [4.82, 5.9, 0.99], "Al6": [6.04, 9.92, 8.22], "Al8": [6.72, 4.15, 7.86], "Al10": [1.7, 6.31, 7.6], "Al11": [5.91, 8.01, 10.43], "Al12": [4.89, 6.36, 6.44], "Al13": [11.51, 6.33, 3.2], "Al14": [3.2, 8.77, 7.17], "Al15": [7.32, 5.33, 10.17], "Al16": [8.94, 11.0, 7.88], "Al18": [12.2, 2.1, 10.34], "Al19": [9.83, 0.11, 11.07], "La21": [2.13, 0.8, 4.34], "La22": [10.17, 4.86, 9.54], "La23": [2.95, 2.1, 0.86], "La24": [10.01, 9.09, 4.36], "La25": [9.65, 7.67, 0.69], "La28": [11.79, 2.78, 2.55], "La29": [7.76, 3.83, 2.11], "La30": [2.87, 5.31, 3.29], "La31": [8.4, 7.51, 7.61], "La32": [3.3, 0.87, 8.23], "La33": [3.82, 4.32, 9.27], "La35": [6.67, 1.74, 10.27], "La39": [0.43, 2.71, 6.89], "La40": [4.77, 3.16, 5.51], "La41": [12.14, 10.02, 7.78], "O42": [11.52, 3.16, 9.1], "O43": [7.34, 10.56, 7.18], "O44": [4.72, 9.62, 7.14], "O45": [2.47, 9.24, 5.66], "O49": [3.0, 3.07, 7.47], "O50": [6.94, 2.74, 6.93], "O51": [4.23, 8.44, 10.5], "O53": [11.94, 9.45, 5.44], "O54": [3.17, 3.16, 3.85], "O55": [4.08, 2.23, 10.05], "O56": [4.77, 8.77, 4.03], "O57": [10.96, 1.39, 11.42], "O58": [0.93, 0.97, 9.26], "O59": [3.95, 7.11, 1.91], "O60": [7.94, 5.23, 8.36], "O61": [13.14, 3.12, 11.48], "O63": [11.57, 6.78, 4.96], "O64": [2.39, 9.5, 8.56], "O66": [1.92, 5.74, 9.2], "O67": [6.23, 3.89, 9.54], "O68": [1.2, 1.2, 2.14], "O69": [12.39, 2.32, 4.67], "O70": [11.17, 5.96, 11.23], "O71": [5.54, 0.12, 9.31], "O72": [1.42, 8.28, 11.08], "O74": [5.7, 6.28, -0.54], "O75": [2.27, 9.62, 2.94], "O76": [6.1, 5.43, 2.07], "O77": [0.8, 5.13, 6.65], "O79": [8.48, 11.05, 4.3], "O80": [8.79, 0.43, 9.66], "O82": [10.59, 9.6, 11.09], "O84": [10.19, 4.49, 5.71], "O85": [10.48, 6.34, 7.77], "O87": [1.41, 0.69, 6.63], "O88": [9.82, 9.49, 7.69], "O89": [6.28, 7.34, 6.22], "O90": [1.99, 7.21, 4.3], "O91": [8.2, 4.21, -0.15], "O92": [3.4, 6.98, 7.2], "O93": [5.24, 4.92, 7.34], "O94": [4.06, 0.84, 2.52], "O95": [3.51, 4.74, 0.65], "O96": [6.62, 8.46, 8.93], "O97": [9.91, 1.21, 7.05], "O98": [8.43, 6.75, 10.3], "O99": [0.87, 7.76, 7.12], "O100": [4.59, 5.67, 4.86], "O102": [6.2, 2.21, 1.25], "O103": [12.7, 5.19, 2.6]}}]}